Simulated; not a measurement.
{"formula": "Fr2KAmF6", "space_group": "Fm-3m", "property": "electric field gradients and quadrupole couplings", "method": {"name": "r²SCAN", "program": "dft", "known_error": "In our tests on 74 crystals, none a known magnet or with a U, 83 quadrupole couplings lay typically 10% from the measured ones, but small ones can be far off, and in four salts with nearly degenerate d orbitals Fe's Mössbauer splittings were mostly 1.6 to 3 times too large."}, "notes": ["The gradients are for atoms at rest. Vzz is the tensor's principal value of largest size. A coupling is the size of eQVzz/h, for the isotope's tabulated quadrupole moment Q (Stone, IAEA, INDC(NDS)-0833, 2021).", "Spin–orbit coupling is left out, which can move the gradients at and beside Am. In our tests it moved some heavy elements' by next to nothing, and Bi's in Bi₂Se₃ by over half.", "We haven't compared a gradient at Fr with measurement, so the known error doesn't cover it.", "The gradients are those of the magnetic state, whose order, uneven filling of the orbitals or slight distortion can give a site a gradient or an asymmetry that the structure's symmetry forbids. Where it makes a site's atoms differ, the largest is given. An NQR line leaves out the hyperfine field of that order, which would split it.", "The remaining notes are on the crystal's structure and ground state.", "Nearly all the compounds of Am and Fr from which the hull is built are copies of like elements' compounds, so a missing competing phase is likelier than usual.", "A partly filled 5f shell has several states in r²SCAN, and a calculation can end in one that is up to 0.1 eV per atom above the lowest, with another gap and another ranking of the magnetic orders. In our tests against measurement, r²SCAN bound trivalent americium too weakly, by about 0.8 eV for each Am atom, and tetravalent by 0.4. So it can make americium divalent where it really isn't.", "The ground state's moments on americium are the spins alone, without the orbital moments that spin–orbit coupling brings. In trivalent americium, the usual kind, the orbital moment cancels the spin, so americium may really have no moment.", "r²SCAN puts the filled 5f levels of americium too high and the empty ones too low, so the real gap may be much wider than r²SCAN's, as it was by 1.5 to 2 eV in our tests of three dioxides.", "With spin–orbit coupling a gap in r²SCAN is usually too narrow, so it needn't be nearer the real one than the gap without.", "r²SCAN can choose the wrong magnetic order, or give one to a crystal that really has none."], "caution": "The crystal's structure or ground state is in some doubt; see the notes after the results.", "structure": {"cell": {"a": 9.677}, "sites": [["Fr", "8c", 0.25, 0.25, 0.25], ["K", "4a", 0, 0, 0], ["Am", "4b", 0.5, 0.5, 0.5], ["F", "24e", 0.2652, 0, 0]], "relaxed_in": "r²SCAN", "starting_structure": "a guess, made by putting other elements into another crystal's structure, with its cell estimated from like compounds, by learned potentials and a fit to DFT's volumes"}, "values": {"sites": {"Fr": {"Vzz_1e21_V_per_m2": 0.13, "asymmetry": 0.0}, "K": {"Vzz_1e21_V_per_m2": -0.44, "asymmetry": 0.0, "isotope": "39K", "quadrupole_coupling_size_MHz": 0.639, "highest_NQR_line_MHz": 0.32}, "Am": {"Vzz_1e21_V_per_m2": null}, "F": {"Vzz_1e21_V_per_m2": 0.63, "asymmetry": 0.27, "Vzz_axis": "at 28° to its shortest bond (to Am)"}}}, "ground_state": {"method": "r²SCAN", "program": "dft", "energy_above_hull_meV_per_atom": 0, "magnetic_order": "ferromagnetic", "kind_of_order_is_decided_in_this_method": false}, "notes_on_the_results": {"notes": ["In 10²¹ V/m², Vzz comes out as +16.0 (asymmetry 0.00) at Am. That isn't given as a value, since the f shell may be partly filled, and this calculation can't be relied on for which of its orbitals are filled.", "By Löwdin's projections, F's p orbital along the axis of Vzz holds 1.89 electrons, and the two across it 1.91 each on average. These counts move charge from anions to cations, so they compare only between sites with like neighbours, and to about 0.03 electron. In our tests an imbalance of under 0.2 electron followed the gradient poorly.", "The remaining notes are on the crystal's structure and ground state.", "The magnetic order is undecided, since the lowest states are too close to rank with confidence.", "A distortion to a lower symmetry strains the crystal by up to 0.6% and shifts atoms by up to 0.07 Å, which is averaged out in the structure that is given."]}, "run_times": {"this_property": ["r²SCAN single point with electric field gradients (10 atoms, 6×6×6 k-mesh, spin-polarised): 1.7 min on 4 vCPUs (Intel Xeon).", "r²SCAN single point (10 atoms, 6×6×6 k-mesh, spin-polarised): 89 s on 4 vCPUs (Intel Xeon).", "Together these used 13 vCPU-minutes."]}}